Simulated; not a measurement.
{"formula": "HoAu", "space_group": "Pm-3m", "property": "relaxed structure and formation energy", "method": {"name": "r²SCAN", "program": "our DFT code", "known_error": "On compounds of trivalent lanthanides with 4f in the core in our tests, it missed measured volumes by 1.5% and five formation enthalpies by 0.1 eV per atom on average. Its competing phases and elements may have used any of our builds. Put on one zero, their energies agreed within 0.13 meV per atom in nine of ten, but about one magnetic run in fifty ended in another state."}, "notes": ["A learned potential took the relaxation's first steps, and DFT finished it. No distortion of lower symmetry was looked for, except any that an order of spins or orbitals brings, so the crystal may be unstable against one.", "The values with spin–orbit coupling rest on a further run, with no atom moved. All the others leave it out. The coupling's change in the states at the Fermi level is from a coarse mesh of k-points, which in our tests left it up to 0.06 per eV per atom off.", "The hull is built from a list of measured and predicted phases of these elements, in the same method. Most of those were relaxed by a learned potential and then loosely by DFT, which in a few left the potential's cell as it was.", "The states at the Fermi level are averaged over about 0.1 eV.", "A real form can lie above another if it is made at high pressure or temperature. DFT can also misrank two forms, as r²SCAN puts rutile above anatase, and hcp Co above bcc.", "Ho is calculated as trivalent, with its 4f electrons held in the core, so their moment and levels are left out. Its PAW file is pslibrary's, regenerated with an added f projector that was set by agreement with VASP.", "Its values with spin–orbit coupling are our DFT code's without it, plus the changes that VASP finds in r²SCAN, since our DFT code can't add it with our PAW files that hold 4f electrons in the core."], "structure": {"cell": {"a": 3.553}, "sites": [["Ho", "1a", 0, 0, 0], ["Au", "1b", 0.5, 0.5, 0.5]], "relaxed_in": "r²SCAN", "before_relaxation": {"source": "a measured one from the Crystallography Open Database", "space_group": "Pm-3m", "cell": {"a": 3.541}, "sites": [["Ho", "1a", 0, 0, 0], ["Au", "1b", 0.5, 0.5, 0.5]]}}, "values": {"formation_energy_eV_per_atom": -0.95, "energy_above_hull_meV_per_atom": 36, "band_gap_eV": 0.0, "states_at_fermi_level_per_eV_per_atom": 0.46, "unenhanced_sommerfeld_coefficient_mJ_per_K2_per_mol_of_atoms": 1.09, "density_g_per_cm3": 13.4, "volume_Å3_per_atom": 22.42, "magnetic_order_without_4f_moments": "none", "formation_energy_with_spin_orbit_eV_per_atom": -0.952, "band_gap_with_spin_orbit_eV": 0.0, "states_at_fermi_level_with_spin_orbit_per_eV_per_atom": 0.46, "dimensions_of_bonding": 3, "is_polar": false, "nearest_neighbours_Å": {"Ho–Au": 3.08}, "neighbours": {"Ho": "8 Au at 3.08 Å and 6 Ho at 3.55 Å", "Au": "8 Ho at 3.08 Å and 6 Au at 3.55 Å"}, "lowest_mixture_of_other_formulas": [{"formula": "Ho3Au4", "space_group": "R-3", "share_of_atoms": 0.7, "formation_energy_eV_per_atom": -0.96, "structure_is_by_analogy": true}, {"formula": "Ho2Au", "space_group": "Pnma", "share_of_atoms": 0.3, "formation_energy_eV_per_atom": -0.733, "structure_is_from": "the Materials Project"}], "energy_above_that_mixture_meV_per_atom": -58}, "measured": ["Measured at an unlisted temperature: a = 3.541 Å (Chao et al., Journal of Applied Physics, 1963; COD 1510177). The relaxed volume is 1.0% larger.", "The measured melting point is 1971 K (assessed by the Alloy Phase Diagram Program).", "Measured: volume 22.20 Å³/atom (diffraction)."], "notes_on_the_results": {"notes": ["The formation energy is relative to hcp Ho (with weak ferromagnetic 5d moments in r²SCAN; another order or stacking of that metal may lie slightly lower) and fcc Au.", "The crystal lies 36 meV per atom above another structure of this formula, one from the Materials Project in space group Cmcm. That structure has a formation energy of −0.986 eV per atom and 23.1 Å³ per atom, and is listed with 4 atoms in its primitive cell. On its own mesh of k-points, that structure's gap is zero in r²SCAN. The Materials Project or the COD lists a sample in that space group.", "The relaxed crystal is itself among the listed phases, one from the Materials Project, and the Materials Project or the COD lists a sample in its space group.", "Formation energies here have false steps from one lanthanide to the next. The energy above the hull mostly cancels these steps. These calculations overstate the lanthanides' contraction.", "No lower state came from starting with parallel spins.", "In r²SCAN the crystal came out without moments, but a metal with much Ho can have a lower state with weak 5d moments, as the element has. Its formation energy, and any height above the hull, would then be slightly too high."]}, "run_times": {"relaxation_and_ground_state": ["The learned potential PET-OMat, first guess at the structure, which DFT may not use (2 atoms): 8 s on 4 vCPUs (AMD EPYC).", "Our DFT code, r²SCAN single point, 4 runs (2 atoms): from 5 s (256 k-points, spin-polarised) to 6 s (1,372 k-points, spin-polarised, light settings) on 4 vCPUs (AMD EPYC), summing to 22 s.", "Our DFT code, r²SCAN relaxation, 2 runs (2 atoms, 4 steps): 7 s (2,048 k-points) and 12 s (4,394 k-points) on 4 vCPUs (AMD EPYC).", "Our DFT code, r²SCAN single point with band energies (2 atoms, 11×11×11 k-mesh, bands at 176 k-points): 6 s on 4 vCPUs (AMD EPYC)."]}}